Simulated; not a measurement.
{"formula": "Rb2FeF5", "space_group": "Pnma", "property": "lattice thermal conductivity", "of": {"temperature_K": 300}, "method": {"name": "the phonons' Boltzmann equation with three-phonon, four-phonon and isotope scattering but none by spins, and wave-like tunnelling between branches, on forces from r²SCAN+U", "program": "The DFT code, phono3py 4.13 and FourPhonon 1.3, with our own scripts for the force constants", "known_error": "In our test of r²SCAN near 300 K on 7 crystals with such strongly damped phonons, it was typically a factor of 1.4 from the measured value, and mostly too low. None of those was a metal or a magnet, or held hydrogen."}, "notes": ["The conductivity is a mean over directions, for the perfect lattice as it is at 0 K, whether or not that survives to this temperature.", "The force constants were fitted to the forces in 46 randomly displaced supercells, with Born charges found by perturbation theory with PBEsol+U, on the crystal as relaxed in that, with a U of 3.5 eV on Fe.", "The forces are those of the antiferromagnetic state that was calculated, at 0 K. Heat that the spins carry is left out, and so is their scattering of phonons. That scattering would lower the lattice's part, above all where the spins are disordered. In our test at 300 K, MnF₂, MnO and MnTe, and NiO and Fe₂O₃ with a U, came out at 0.7 to 1.4 times their measured conductivities, but Cr₂O₃ at 3.4 times.", "The strongest bonds set the cubic forces' share, which says little of a loosely held atom.", "The carriers' medians are weighted by the heat that each mode carries, and that of the free path needn't be the product of the other two. These medians follow whichever modes still carry the heat, so more scattering can raise them.", "Branches are counted from the lowest at each wavevector.", "The phonons' mesh has 147 wavevectors, and a listed mode's share of the heat is that of all its equivalent wavevectors together. The modes nearest Γ also stand for the longer waves that the mesh misses, so their shares, and those of the lowest frequencies, depend on the mesh.", "Tunnelling between branches is in the conductivity, and is left out of the shares of the heat and of the medians.", "An element's sites are numbered in the order in which the structure lists them.", "The heat capacity and the diffusivity too are the vibrations' alone.", "Wavevectors q are in the reciprocal axes of the conventional cell.", "The remaining notes are on the crystal's structure and ground state.", "In our tests on five chlorides and bromides, the gap in r²SCAN with a U was up to 1.5 eV too narrow. We have tested no fluoride, whose gap may be several eV too narrow.", "r²SCAN+U can choose the wrong magnetic order, or give one to a crystal that really has none."], "caution": "Some of these results are doubtful; see the notes after them.", "structure": {"cell": {"a": 7.529, "b": 5.816, "c": 12}, "sites": [["Rb", "4c", 0.0146, 0.25, 0.2231], ["Rb", "4c", 0.3452, 0.25, 0.9156], ["Fe", "4c", 0.336, 0.25, 0.564], ["F", "4a", 0, 0, 0], ["F", "4c", 0.2179, 0.25, 0.4207], ["F", "4c", 0.486, 0.25, 0.691], ["F", "8d", 0.1886, 0.0106, 0.6183]], "relaxed_in": "r²SCAN+U (U = 2.5 eV on Fe)", "starting_structure": "a measured one from the Crystallography Open Database"}, "values": {"conductivity_W_per_m_K": 0.83, "conductivity_by_axis_W_per_m_K": {"a": 0.73, "b": 1.2, "c": 0.61}, "isotopically_pure_conductivity_W_per_m_K": 0.84, "conductivity_in_100_nm_grains_W_per_m_K": 0.78, "conductivity_by_axis_within_one_100_nm_grain_W_per_m_K": {"a": 0.68, "b": 1.1, "c": 0.57}, "frequency_below_which_heat_is_carried_in_100_nm_grains_cm-1": {"50%": 43, "90%": 239}, "percent_of_heat_by_the_lowest_three_branches_in_100_nm_grains": 50, "lattice_thermal_diffusivity_mm2_per_s": 0.37, "isochoric_heat_capacity_MJ_per_m3_K": 2.24, "heat_carriers": {"median_free_path_nm": 6.4, "median_speed_km_per_s": 1.9, "median_lifetime_ps": 3.0, "percent_of_heat_capacity_that_carries_half_the_heat": 0.86}, "frequency_below_which_heat_is_carried_cm-1": {"50%": 41, "90%": 228}, "percent_of_heat_by_frequency_cm-1": {"0 to 50": 62, "50 to 100": 20, "100 to 150": 4, "150 to 200": 1, "200 to 250": 4, "250 to 300": 3, "over 300": 5}, "percent_of_heat_by_branch": {"1": 21, "2": 22, "3": 10, "4": 7, "5": 4, "6": 3, "7 to 96": 32}, "modes_that_carry_the_most_heat": [{"branch": 3, "at": "q = (0, 1/7, 0)", "equivalent_wavevectors": 2, "frequency_cm-1": 35, "speed_km_per_s": 4.1, "lifetime_ps": 7.1, "percent_of_heat": 4.5}, {"branch": 4, "at": "q = (1/7, 1/7, 0)", "equivalent_wavevectors": 4, "frequency_cm-1": 41, "speed_km_per_s": 3.8, "lifetime_ps": 4.7, "percent_of_heat": 4.0}, {"branch": 3, "at": "q = (1/7, 0, 0)", "equivalent_wavevectors": 2, "frequency_cm-1": 23, "speed_km_per_s": 3.6, "lifetime_ps": 8.5, "percent_of_heat": 2.9}, {"branch": 2, "at": "q = (1/7, 0, 1/3)", "equivalent_wavevectors": 4, "frequency_cm-1": 25, "speed_km_per_s": 2.1, "lifetime_ps": 8.4, "percent_of_heat": 2.6}, {"branch": 2, "at": "q = (0, 1/7, 0)", "equivalent_wavevectors": 2, "frequency_cm-1": 19, "speed_km_per_s": 2.3, "lifetime_ps": 13, "percent_of_heat": 2.6}, {"branch": 1, "at": "q = (1/7, 0, 0)", "equivalent_wavevectors": 2, "frequency_cm-1": 13, "speed_km_per_s": 2.1, "lifetime_ps": 20, "percent_of_heat": 2.3}, {"branch": 1, "at": "q = (1/7, 1/7, 0)", "equivalent_wavevectors": 4, "frequency_cm-1": 23, "speed_km_per_s": 2.2, "lifetime_ps": 7.6, "percent_of_heat": 2.2}, {"branch": 7, "at": "q = (1/7, 1/7, 1/3)", "equivalent_wavevectors": 8, "frequency_cm-1": 53, "speed_km_per_s": 2.7, "lifetime_ps": 2.6, "percent_of_heat": 2.2}], "heat_capacity_weighted_anharmonic_linewidth_percent_of_frequency": 6.5, "cubic_forces_at_classical_thermal_displacements_percent_of_harmonic": 25, "four_phonon_percent_of_heat_carrying_phonons_scattering": 15, "tunnelling_percent_of_conductivity": 36}, "ground_state": {"method": "r²SCAN+U", "program": "dft", "energy_above_hull_meV_per_atom": 0, "magnetic_order": "antiferromagnetic"}, "notes_on_the_results": {"notes": ["The conductivity would be 13% higher without four-phonon scattering, and unchanged in the relaxation-time approximation.", "Our own correction for the longest sound waves, which phono3py's mesh samples poorly, gives 10% of the conductivity.", "The grains' walls are taken to scatter every phonon. The conductivity in grains includes 0.30 W/(m K) of tunnelling, which was calculated again with the walls' scattering added to the modes' widths. The values by axis within one grain include tunnelling.", "Tunnelling isn't calculated again for the mean values without four-phonon scattering and with one isotope of each element, but is held at 0.30 W/(m K).", "By the fitted force constants, the lowest optical mode at Γ is 34 cm⁻¹, with 60% of its kinetic energy on Rb (46% on Rb2 and 14% on Rb1) and 33% on F (17% on F4); and the lowest mode of the waves that double the cell, at q = (0, 0, 1/2), is 29 cm⁻¹, moving the atoms mostly along a, with 56% of its kinetic energy on Rb (35% on Rb2 and 21% on Rb1), 27% on F (12% on F4) and 17% on Fe. Under 40 cm⁻¹ the fit can be off by tens of cm⁻¹, and can hide a weak instability. A mode can be low because its atoms are heavy, so these shares needn't show which atom is held most loosely.", "At 300 K its phonons are strongly damped. Heat then also shifts their frequencies, which is left out, and can change the value by a third or more.", "A separate calculation of its harmonic spectrum, by frozen waves, found no imaginary mode at its own wavevectors."]}, "run_times": {"this_property": ["Drawing of randomly displaced supercells: 3 s on 4 vCPUs (AMD EPYC).", "r²SCAN+U single point, 50 runs (spin-polarised): from 14 s (96 atoms, 2 k-points) to 1.8 min (160 atoms, 6 k-points) on 16 vCPUs (AMD EPYC), summing to 31 min.", "PBEsol+U single point (32 atoms, 16 k-points, spin-polarised): 33 s on 4 vCPUs (AMD EPYC).", "PBEsol+U single point (32 atoms, 80 k-points, spin-polarised): 29 s on 16 vCPUs (AMD EPYC).", "PBEsol+U relaxation (32 atoms, 16 k-points, spin-polarised, 5 steps): 23 s on 16 vCPUs (AMD EPYC).", "PBEsol+U single point with band energies, 2 runs (32 atoms, 80 k-points, spin-polarised): 58 s (bands at 59 k-points) and 68 s (bands at 56 k-points) on 16 vCPUs (AMD EPYC).", "PBEsol+U DFPT permittivity and Born charges with their ground state (32 atoms, 16 k-points, further k-points of its own for the field's response, spin-polarised): 53 s on 16 vCPUs (AMD EPYC).", "phono3py and FourPhonon, phonon Boltzmann transport with three-phonon scattering and randomly sampled four-phonon processes, after a fit of force constants to given forces (32 atoms, 147 three-phonon q-points): 7.2 min on 16 vCPUs (AMD EPYC).", "Together these used 11 vCPU-hours."]}}